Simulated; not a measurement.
{"formula": "Ba3MgRh2O9", "space_group": "P-3m1", "property": "altermagnetism and spin splitting", "method": {"name": "r²SCAN", "program": "dft", "known_error": "Its classing of a given order agreed with a second analysis for all 137 antiferromagnets in our tests, so it is as sure as the calculated order and structure."}, "notes": ["These values belong to the calculated collinear order, which may well not be the real one, and another order would have others.", "The remaining notes are on the crystal's structure and ground state.", "Without a U, r²SCAN can turn an insulating oxide or halide with moments into a metal.", "r²SCAN can give a metal moments that are too large, or that the real one lacks, and can choose the wrong order."], "caution": "The crystal's structure or ground state is in some doubt; see the notes after the results.", "structure": {"cell": {"a": 5.686, "c": 6.979}, "sites": [["Ba", "1a", 0, 0, 0], ["Ba", "2d", "1/3", "2/3", 0.3353], ["Mg", "1b", 0, 0, 0.5], ["Rh", "2d", "1/3", "2/3", 0.8313], ["O", "3e", 0.5, 0, 0], ["O", "6i", 0.1727, 0.8273, 0.6744]], "relaxed_in": "r²SCAN", "starting_structure": "a calculated one from the Alexandria database"}, "values": {"is_altermagnet": false, "largest_spin_moment_within_a_sphere_μB": 0.85}, "ground_state": {"method": "r²SCAN", "program": "dft", "energy_above_hull_meV_per_atom": 30, "magnetic_order": "antiferromagnetic", "kind_of_order_is_decided_in_this_method": false}, "notes_on_the_results": {"notes": ["In the calculated order, spins are parallel out to 4.04 Å, and opposed in all of the Rh–Rh pairs at 5.67 Å and in none at 5.69 Å. The real crystal's pattern can be another.", "It isn't an altermagnet, since a translation takes one spin's atoms to the other's, which makes the two spins' bands the same at every k-point. None of the orders that were searched is one.", "The remaining notes are on the crystal's structure and ground state.", "The crystal lies 30 meV per atom above another structure of this formula, one built by analogy with a form of Ba₃MgRu₂O₉, in space group P6_3/mmc.", "The magnetic order is undecided, since the lowest states are too close to rank with confidence.", "The Rh ions lie on a symmetry axis and, by a rough count from the net moment, may have their d level partly filled, and no run started from a Jahn–Teller distortion that alternates from ion to ion. So r²SCAN could have missed a gap that needs such a distortion, or an order of the orbitals or charges.", "The ground state leaves out spin–orbit coupling, which is strong on Rh, and can change or remove the moments, and with them the order and any gap."]}}